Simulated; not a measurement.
{"formula": "BaBr2", "space_group": "Pnma", "property": "electronic permittivity and Born charges", "method": {"name": "HSE06 perturbation theory, with the ions held, on the structure from r²SCAN+rVV10", "program": "dft", "known_error": "In our tests of HSE06 on 19 crystals without moments, the electronic permittivity was typically 2% from the measured one, and at worst 35% too low."}, "notes": ["The indices and the reflectance, at normal incidence, hold well below the gap and above the vibrations, and the polarisability is by Clausius and Mossotti's relation. A single permittivity is a mean over directions, and the single index and the reflectance follow from the mean electronic permittivity. The principal indices are listed lowest first, and the birefringence is their spread.", "Tensors have x along a and y in the plane of a and b, and a Born tensor is that of the atom at its site's listed position, with a row for each direction of the field. An element's sites are numbered in the structure's order.", "The structure's stability wasn't tested in HSE06.", "The remaining notes are on the crystal's structure and ground state.", "The gap of a halide in r²SCAN+rVV10 is typically 25 to 35% too narrow, by our tests."], "values": {"electronic_permittivity": 3.44, "refractive_index": 1.86, "principal_refractive_indices": [1.849, 1.856, 1.862], "birefringence": 0.013, "reflectance_below_the_gap": 0.09, "electronic_polarisability_Å3_per_formula_unit": 10.8, "electronic_permittivity_tensor": [[3.42, 0, 0], [0, 3.44, 0], [0, 0, 3.47]], "born_charges_e": [{"site": "Ba", "mean": 2.68, "tensor": [[2.62, 0, -0.09], [0, 2.68, 0], [-0.12, 0, 2.75]]}, {"site": "Br1", "mean": -1.36, "tensor": [[-1.37, 0, 0.05], [0, -1.46, 0], [0.09, 0, -1.25]]}, {"site": "Br2", "mean": -1.32, "tensor": [[-1.24, 0, -0.1], [0, -1.22, 0], [-0.12, 0, -1.5]]}]}, "measured": ["Measured: refractive index 1.75 (at 589 nm, 298 K).", "Measured: refractive index 1.75 (orthorhombic, at 589 nm)."], "structure": {"cell": {"a": 8.229, "b": 4.934, "c": 9.921}, "sites": [["Ba", "4c", 0.2481, 0.25, 0.1198], ["Br", "4c", 0.0295, 0.25, 0.8294], ["Br", "4c", 0.1436, 0.25, 0.4313]], "relaxed_in": "r²SCAN+rVV10", "starting_structure": "a measured one from the Crystallography Open Database"}, "ground_state": {"method": "r²SCAN+rVV10", "program": "dft", "energy_above_hull_meV_per_atom": 0, "magnetic_order": "none"}, "run_times": {"this_property": ["HSE06 single point (12 atoms, 12 k-points): 8 s on 16 vCPUs (AMD EPYC).", "HSE06 DFPT permittivity and Born charges with their ground state (12 atoms, 12 k-points, further k-points of its own for the field's response): 30 s on 16 vCPUs (AMD EPYC).", "Together these used 10 vCPU-minutes."]}}